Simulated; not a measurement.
{"formula": "Sr2YPd4Sn3", "space_group": "P-4m2", "property": "relaxed structure and formation energy", "method": {"name": "r²SCAN", "program": "dft", "known_error": "On alloys and other crystals with few anions or none in our tests, it missed measured formation enthalpies by 0.05 eV per atom and volumes by 1.5% on average. Its competing phases and elements may have used any of our builds. Put on one zero, their energies agreed within 0.13 meV per atom in nine of ten, but about one magnetic run in fifty ended in another state."}, "notes": ["A learned potential took the relaxation's first steps, and DFT finished it. No distortion of lower symmetry was looked for, except any that an order of spins or orbitals brings, so the crystal may be unstable against one.", "The values with spin–orbit coupling rest on a further run, with no atom moved. All the others leave it out.", "The hull is built from a list of measured and predicted phases of these elements, in the same method. Most of those were relaxed by a learned potential and then loosely by DFT, which in a few left the potential's cell as it was.", "In our tests the cohesive energies of 22 transition metals missed by 0.4 eV per atom on average, and a compound carries its elements' errors in proportion.", "The states at the Fermi level are averaged over about 0.1 eV.", "A label such as Pd1 counts that element's sites, in the structure's order.", "Our list of phases has no other structure of this formula, so none was compared.", "r²SCAN puts grey tin, the reference for Sn, about 0.1 eV per atom too far below white tin, the metal (against the real difference in Mehl et al., arXiv:2010.07168). So a metal's formation energy can be about 0.1 eV too high for each Sn atom, as our fit to measured intermetallics also finds, with a wide scatter. That changes its energy above the hull only where elemental Sn is a competing phase."], "values": {"formation_energy_eV_per_atom": -0.805, "energy_above_hull_meV_per_atom": 45, "cohesive_energy_eV_per_atom": 4.19, "band_gap_eV": 0.0, "states_at_fermi_level_per_eV_per_atom": 0.46, "unenhanced_sommerfeld_coefficient_mJ_per_K2_per_mol_of_atoms": 1.08, "density_g_per_cm3": 7.23, "volume_Å3_per_atom": 24.03, "magnetic_order": "none", "formation_energy_with_spin_orbit_eV_per_atom": -0.802, "band_gap_with_spin_orbit_eV": 0.0, "states_at_fermi_level_with_spin_orbit_per_eV_per_atom": 0.46, "dimensions_of_bonding": 3, "is_polar": false, "nearest_neighbours_Å": {"Pd–Sn": 2.64, "Y–Pd": 2.83, "Sr–Pd": 3.46}, "neighbours": {"Sr": "8 Pd (4 at 3.46 and 4 at 3.56 Å), 7 Sn (4 at 3.50, 2 at 3.82 and 1 at 3.91 Å) and 2 Y at 3.82 Å", "Y": "4 Pd at 2.83 Å, 4 Sn at 3.27 Å and 4 Sr at 3.82 Å [distorted cuboctahedron]", "Pd1 and Pd2": "4 Sn at 2.67 Å, 4 Pd at 3.27 Å and 4 Sr at 3.46 Å", "Pd3": "3 Sn (1 at 2.64 and 2 at 2.83 Å), 2 Y at 2.83 Å and 4 Sr at 3.56 Å", "Sn1": "4 Pd at 2.83 Å, 4 Y at 3.27 Å and 4 Sr at 3.82 Å [distorted cuboctahedron]", "Sn2": "5 Pd (1 at 2.64 and 4 at 2.67 Å) and 4 Sr at 3.50 Å [1 more Sr at 3.91 Å]"}, "lowest_mixture_of_other_formulas": [{"formula": "SrPdSn", "space_group": "P2_1/c", "share_of_atoms": 0.6, "formation_energy_eV_per_atom": -0.808, "structure_is_from": "Alexandria"}, {"formula": "YPd2Sn", "space_group": "P6_3/mmc", "share_of_atoms": 0.4, "formation_energy_eV_per_atom": -0.913, "structure_is_by_analogy": true}], "energy_above_that_mixture_meV_per_atom": 45}, "structure": {"cell": {"a": 4.629, "c": 11.211}, "sites": [["Sr", "2g", 0, 0.5, 0.2707], ["Y", "1a", 0, 0, 0], ["Pd", "1c", 0.5, 0.5, 0.5], ["Pd", "1d", 0, 0, 0.5], ["Pd", "2g", 0, 0.5, 0.8549], ["Sn", "1b", 0.5, 0.5, 0], ["Sn", "2g", 0, 0.5, 0.6192]], "relaxed_in": "r²SCAN", "before_relaxation": {"source": "a calculated one from the Alexandria database", "space_group": "P-4m2", "cell": {"a": 4.655, "c": 11.325}, "sites": [["Sr", "2g", 0, 0.5, 0.2707], ["Y", "1a", 0, 0, 0], ["Pd", "1c", 0.5, 0.5, 0.5], ["Pd", "1d", 0, 0, 0.5], ["Pd", "2g", 0, 0.5, 0.8547], ["Sn", "1b", 0.5, 0.5, 0], ["Sn", "2g", 0, 0.5, 0.6196]]}}, "notes_on_the_results": {"notes": ["The formation energy is relative to fcc Sr (ferromagnetic in r²SCAN, unlike the real metal; the moments lower that metal by about 8 meV per Sr atom), hcp Y (ferromagnetic in r²SCAN, unlike the real metal; the moments lower that metal by about 40 meV per Y atom), fcc Pd (ferromagnetic in r²SCAN, unlike the real metal; the moments lower that metal by about 10 meV per Pd atom) and grey Sn.", "The YPd₂Sn in the mixture lies 28 meV per atom below a measured form, which is in space group Fm-3m (COD 1523938).", "No lower state came from starting with parallel spins."]}, "run_times": {"relaxation_and_ground_state": ["The learned potential PET-MAD, first guess at the structure, which DFT may not use (10 atoms): 12 s on 4 vCPUs (AMD EPYC).", "r²SCAN single point, 5 runs (10 atoms): from 12 s (36 k-points, spin-polarised) to 32 s (384 k-points) on 4 vCPUs (AMD EPYC), summing to 1.7 min.", "r²SCAN relaxation (10 atoms, 192 k-points, 5 steps): 18 s on 16 vCPUs (AMD EPYC).", "r²SCAN single point with band energies (10 atoms, 196 k-points, bands at 101 k-points): 14 s on 16 vCPUs (AMD EPYC).", "r²SCAN single point with density of states (10 atoms, 147 k-points, 1,176-point k-mesh for the density of states): 16 s on 16 vCPUs (AMD EPYC).", "r²SCAN+SOC single point with density of states (10 atoms, 147 k-points, 1,176-point k-mesh for the density of states): 49 s on 16 vCPUs (AMD EPYC).", "Together these used 33 vCPU-minutes."]}}